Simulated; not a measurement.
{"formula": "Rb2Cr4O13", "space_group": "P2_1/c", "property": "spin–orbit splittings at the band edges", "method": {"name": "r²SCAN with spin–orbit coupling", "program": "dft", "known_error": "In our tests on 11 semiconductors with no atom heavier than tellurium, r²SCAN's split-off energies were typically 5% under the measured ones (in Carrier and Wei, arXiv:cond-mat/0403409), while its gaps are usually too narrow, and its spin splittings have had only one test against measurement (Sakano et al., arXiv:1205.3005)."}, "notes": ["The bands, and so the gap, were made self-consistent with spin–orbit coupling, with no atom moved.", "The crystal has an inversion, which with time reversal keeps every level twofold, so no band's spins are split.", "Coordinates of k are in the reciprocal axes of the conventional cell.", "The remaining notes are on the crystal's structure and ground state.", "The gap in r²SCAN is typically 20 to 30% too narrow, by our tests."], "structure": {"cell": {"a": 17.518, "b": 7.745, "c": 9.498, "beta": 92.25}, "sites": [["Rb", "4e", 0.0631, 0.1636, 0.3145], ["Rb", "4e", 0.4314, 0.6463, 0.1907], ["Cr", "4e", 0.0918, 0.6879, 0.4492], ["Cr", "4e", 0.2443, 0.1722, 0.0879], ["Cr", "4e", 0.2525, 0.6398, 0.8224], ["Cr", "4e", 0.4154, 0.1893, 0.0329], ["O", "4e", 0.0201, 0.6837, 0.9296], ["O", "4e", 0.0829, 0.5362, 0.336], ["O", "4e", 0.0955, 0.6119, 0.6061], ["O", "4e", 0.1754, 0.682, 0.9201], ["O", "4e", 0.1725, 0.2055, 0.5689], ["O", "4e", 0.2408, 0.0696, 0.252], ["O", "4e", 0.2436, 0.0338, 0.9674], ["O", "4e", 0.2602, 0.7267, 0.1999], ["O", "4e", 0.3284, 0.6441, 0.9171], ["O", "4e", 0.3262, 0.2085, 0.5802], ["O", "4e", 0.4122, 0.156, 0.867], ["O", "4e", 0.4247, 0.0124, 0.1187], ["O", "4e", 0.4843, 0.1813, 0.574]], "relaxed_in": "r²SCAN", "starting_structure": "a measured one from the Crystallography Open Database"}, "values": {"r²SCAN_gap_without_the_coupling_eV": 2.12, "r²SCAN_gap_with_the_coupling_eV": 2.12, "valence_top_at": "near k = (0.42, 0.25, 0)", "conduction_bottom_at": "zone-boundary point k = (0.5, 0.5, 0)", "valence_spin_splitting_meV": 0, "valence_spin_splitting_coefficient_α_eV_Å": 0, "conduction_spin_splitting_meV": 0, "conduction_spin_splitting_coefficient_α_eV_Å": 0}, "ground_state": {"method": "r²SCAN", "program": "dft", "energy_above_hull_meV_per_atom": 20, "magnetic_order": "none"}, "notes_on_the_results": {"notes": ["Without the coupling, neither edge is a threefold level that lies clear of the other bands, so no split-off energy is given."]}, "run_times": {"this_property": ["r²SCAN+SOC single point with band energies (76 atoms, 8 k-points, with a search for the band edges over many further k-points): 75 s on 16 vCPUs (AMD EPYC)."]}}